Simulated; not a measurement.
{"formula": "Tl2WOCl5", "space_group": "I4mm", "property": "orbital make-up of the electronic states", "method": {"name": "r²SCAN+U+rVV10 (U = 3 eV on W), with Löwdin's projections of the states", "program": "our DFT code", "known_error": "In our tests on eleven compounds of Cr to Ni, VASP's U, which acts on other orbitals than our DFT code's, gave the d states 1 to 9 points more of the valence edge, in one made the lowest empty state another band's, and moved the d states' centre up by up to 0.4 eV and the anion's p down by up to 0.6 in the five where those were compared, while another choice of orbitals often changes a share by 10 to 60% of itself."}, "notes": ["Our DFT code projects the states on free atoms' orbitals, made orthogonal by Löwdin's method, and our own script averages over energy, so counts and shares are approximate.", "A shell's centre is the mean energy of the middle 80% of its filled states, over all its element's atoms, and its marks are the means around their 10% and 90% points. Its count includes its share of the bonds, so a formally empty shell has one too.", "What a shell has below the lowest energy that is counted, as in the 2s bands of N, O and F, is left out, so its count can be short.", "Energies are from the valence-band top, and states are counted down to −12 eV, or −17 for Tl 6s. A shell may have gaps between its marks, so its centre is a mean and needn't be a level. Weight in a distant band can pull a mark far out, and the centre too.", "The U lowers the filled states of the shell that it acts on and raises the empty ones, so these figures depend on its size.", "The shares of the highest filled and the lowest empty state are means over any states that are degenerate with them. Those within 0.3 eV can differ, since a flatter band nearby can outweigh that state.", "The rest of the states lies in shells that aren't named, such as most elements' outer s, or in no orbital, as between the atoms. Most metals' empty p shells aren't projected on, so their neighbours' counts and shares take in part of that weight.", "These states are calculated without spin–orbit coupling, which would split Tl 6p and W 5d.", "The remaining notes are on the crystal's structure and ground state.", "The magnetic orders were compared without spin–orbit coupling, which is strong on W, and can change which is lowest.", "r²SCAN+U+rVV10 can choose the wrong magnetic order, or give one to a crystal that really has none.", "A U can give moments to a compound with one d electron that really has none, as it does the metal SrVO₃, and VO₂, whose ions really pair."], "caution": "The crystal's structure or ground state is in some doubt; see the notes after the results.", "structure": {"cell": {"a": 6.907, "c": 9.437}, "sites": [["Tl", "4b", 0, 0.5, 0], ["W", "2a", 0, 0, 0.2301], ["O", "2a", 0, 0, 0.0493], ["Cl", "2a", 0, 0, 0.4977], ["Cl", "8c", 0.2447, 0.2447, 0.2551]], "relaxed_in": "r²SCAN+U+rVV10 (U = 3 eV on W)", "starting_structure": "a calculated one from the Alexandria database"}, "values": {"filled_shells": {"Tl 6s": {"electrons_per_atom": 2.0, "centre_eV": -3.37, "lower_mark_eV": -5.2, "upper_mark_eV": -1.1}, "Tl 6p": {"electrons_per_atom": 0.5, "centre_eV": -2.9, "lower_mark_eV": -4.7, "upper_mark_eV": -1.3}, "W 5d": {"electrons_per_atom": 3.6, "centre_eV": -4.04, "lower_mark_eV": -5.1, "upper_mark_eV": -1.0}, "O 2p": {"electrons_per_atom": 4.5, "centre_eV": -3.74, "lower_mark_eV": -4.9, "upper_mark_eV": -1.9}, "Cl 3p": {"electrons_per_atom": 5.4, "centre_eV": -2.48, "lower_mark_eV": -4.6, "upper_mark_eV": -1.0}}, "shares_within_0.3_eV_of_the_valence_band_top_percent": {"Cl 3p": 50, "W 5d": 40, "Tl 6s": 5, "Tl 6p": 3, "the rest": 1}, "shares_within_0.3_eV_of_the_conduction_band_bottom_percent": {"W 5d": 61, "O 2p": 22, "Cl 3p": 8, "Tl 6p": 6, "the rest": 3}, "shares_of_the_highest_filled_state_percent": {"Cl 3p": 54, "W 5d": 36, "Tl 6s": 8, "Tl 6p": 1, "the rest": 1}, "shares_of_the_lowest_empty_state_percent": {"W 5d": 61, "O 2p": 22, "Tl 6p": 8, "Cl 3p": 5, "the rest": 3}}, "ground_state": {"method": "r²SCAN+U+rVV10", "program": "our DFT code", "energy_above_hull_meV_per_atom": 14, "magnetic_order": "antiferromagnetic"}, "notes_on_the_results": {"notes": ["The remaining notes are on the crystal's structure and ground state.", "The electrons with a U may settle in several states, and this is the lowest that a search found in this cell.", "The gap in r²SCAN+U+rVV10 may be too narrow, but a U on Mo or W can also open a gap in a crystal that is really a metal."]}, "run_times": {"this_property": ["Our DFT code, r²SCAN+U+rVV10 single point with density of states (18 atoms, 48 k-points, 384-point k-mesh for the density of states, spin-polarised): 37 s on 16 vCPUs (AMD EPYC)."]}}